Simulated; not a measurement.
{"fragment": "SiH2I2", "formula": "SiH2I2", "covered_by": "Mo*, 24 in the cell, or 19.4 a nm²", "face": "tetragonal MoSi₂(112)", "about": "Part of a network of reactions for the thermal atomic layer deposition of MoSi2 on itself. The slab was cut from the crystal at rev-vdW-DF2's lattice (a = 3.215, c = 7.867 Å), and is 8.3 Å thick, with its lowest 57% of atoms held and Si outermost. In rev-vdW-DF2 it had the lowest surface energy of 19 endings of 9 low-index faces that aren't polar, each in its smallest cell, at chemical potentials midway between those of the film's equilibria with its two neighbouring solids. In rev-vdW-DF2's tests of this slab with Cl, CO and an adatom, a finer k-mesh than the energies' moved an energy of adsorption by up to 0.02 eV (1.8%), a wider cell (where the site was the same) by 0.03 eV (2.3%), and more held layers by 0.09 eV (7.4%), where the percentages are of those energies' mean size. Its outer atoms shift off their symmetric places, in patterns that lie within 0.02 eV a cell of one another. The film is taken to be this form of the crystal, though it may grow in another, or be amorphous.", "method": "Plane-wave PAW DFT in our DFT code. rev-vdW-DF2 made the structures and vibrations, from starts that learned potentials proposed, and r²SCAN+rVV10, optB88-vdW and RPBE are single points on those structures. optB88-vdW is close kin to rev-vdW-DF2, so their agreement shows little. RPBE has no dispersion, so it binds large fragments too weakly, to the slab and to each other. A star marks what is adsorbed. Energies are electronic, with no zero-point energy unless they say so. PET-MAD ran with D3 dispersion. The slab is Mo24Si60, with its lowest 48 atoms held, in a cell of 1.24 nm² by 30 Å, with a dipole correction. Its k-mesh is 2×2 shifted for structures and 3×3 for energies, which are extrapolated from a Gaussian smearing of 0.2 eV. Each energy had a search for lower electronic states. rev-vdW-DF2's also tested for a magnet, and the other methods have spin only where it found one. In a bond or a structure the slab's atoms are marked (s) and the layer's (l), and z is from the slab's highest atom under the layer alone. Atoms count as bonded within 1.22 times the sum of their covalent radii plus 0.1 Å, and hollows of different stacking aren't told apart. The layer serves as the surface. Its atoms stay near their places in the lowest arrangement found in which all touch the slab, and none of the slab's moves by over about 1.8 Å. Each energy is taken against that layer alone. Whatever the equation names is added to the whole layer. Whether such a layer would form, or last at a process's temperature, isn't tested here.", "the_layer_alone_in_rev-vdW-DF2": {"copies_by_their_bonds": {"Mo to 1 Si": 9, "Mo to 2 Mo and 5 Si": 6, "Mo to 1 Mo and 2 Si": 3, "Mo to 1 Mo and 3 Si": 3, "Mo to 2 Si": 3}, "contacts_of_bonding_length_between_copies": {"Mo–Mo": 73}}, "known_errors": ["Against 9 binding energies of H, O and small molecules on Ru, Rh and Ir, derived from measurements, the mean absolute error was 0.33 eV (29% of the mean size) in rev-vdW-DF2, 0.49 (43%) in r²SCAN+rVV10, 0.33 (29%) in optB88-vdW and 0.29 (25%) in RPBE. In rev-vdW-DF2, all of them were too strong. RPBE's error is mostly that of NH₃ and two alkanes, which it binds too weakly or not at all. In rev-vdW-DF2, 7 differences between them of over 0.2 eV (0.61 on average) were 25% off, and 100% had the right sign. So rev-vdW-DF2 missed our pass mark (0.2 eV and 25%, with differences under 50% off and 85% right in sign). Trends between faces are barely tested. No measured case had a halogen, a precursor or a large ligand, or was on Mo or a compound.", "That check is of clean faces. Among spectators only two values were checked, water's binding among O on Ru and CO's barrier to burning among O on Rh (with 0.44 of a layer, against the measured 0.5), and the mean absolute error was 0.18 eV (20% of the mean size) in rev-vdW-DF2, 0.33 (37%) in r²SCAN+rVV10, 0.18 (21%) in optB88-vdW and 0.27 (30%) in RPBE. These are too few for a pass.", "A lower arrangement may exist. A fragment that is no step's reactant has seldom had such a start.", "Of 161 random states and tops on covered faces, a search twice as long from another seed found one lower by over 0.1 eV for 29 (18%), by 1.12 eV at most, and only a higher one for 25. It found one for 1 of the 2 that had none.", "In 14 random cases with no spin in the narrower cells, VASP's r²SCAN+rVV10 gave the saddles' heights over their two ends within 0.008 eV of this program's on average (1.0% of their mean size), and 0.04 eV at worst."], "search": "The learned potential PET-MAD relaxed 112 starts, and then 64 changes to the lowest. The starts brought the free molecule down onto the layer, so a lower form may lie behind a barrier. Another learned potential relaxed the lowest again, with more starts. DFT relaxed 1 of the proposed structures.", "run_times": ["a search for a fragment's layers with the learned potential PET-MAD (112 atoms): 2,851 s on 16 vCPUs (AMD EPYC).", "anneals by molecular dynamics, and relaxations with a learned potential, and not DFT (108 atoms): 99 s on one shared H100.", "relaxations with a learned potential, and not DFT, 2 runs (108 to 113 atoms): 1 to 52 s each on one shared H100.", "rev-vdW-DF2 relaxation of a slab in our DFT code, 5 runs (108 to 113 atoms): 120 to 1,368 s each on 16 vCPUs (AMD EPYC, Intel Xeon).", "rev-vdW-DF2 single point on a slab in our DFT code, with a search for lower electronic states, 3 runs (108 atoms): 24 to 393 s each on 16 vCPUs (AMD EPYC).", "a search for a fragment's poses with the learned potential PET-MAD (113 atoms): 2,385 s on 16 vCPUs (Intel Xeon).", "r²SCAN+rVV10 single point on a slab in our DFT code, with a search for lower electronic states (108 atoms): 282 s on 16 vCPUs (AMD EPYC).", "optB88-vdW single point on a slab in our DFT code, with a search for lower electronic states (108 atoms): 53 s on 16 vCPUs (AMD EPYC).", "RPBE single point on a slab in our DFT code, with a search for lower electronic states (108 atoms): 80 s on 16 vCPUs (AMD EPYC)."]}